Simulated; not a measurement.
{"formula": "YV6Sn6", "space_group": "P6/mmm", "property": "pair of antisites", "of": {"defect": "two of Sn, V and Y on each other's sites", "charge": 0}, "method": {"name": "r²SCAN supercell, relaxed in a fixed cell", "program": "dft", "known_error": "It wasn't checked against measurement; in our tests larger cells changed it by up to 0.52 eV, and may change it by more where the two atoms aren't neighbours or leave their sites."}, "notes": ["An element's sites are numbered in the order in which the structure lists them.", "The values leave out spin–orbit coupling.", "The remaining notes are on the crystal's structure and ground state.", "r²SCAN puts grey tin, the reference for Sn, about 0.1 eV per atom too far below white tin, the metal (against the real difference in Mehl et al., arXiv:2010.07168). So a metal's formation energy can be about 0.1 eV too high for each Sn atom, as our fit to measured intermetallics also finds, with a wide scatter. That changes its energy above the hull only where elemental Sn is a competing phase."], "structure": {"cell": {"a": 5.477, "c": 9.219}, "sites": [["Y", "1a", 0, 0, 0], ["V", "6i", 0.5, 0, 0.2486], ["Sn", "2c", "1/3", "2/3", 0], ["Sn", "2d", "1/3", "2/3", 0.5], ["Sn", "2e", 0, 0, 0.3296]], "relaxed_in": "r²SCAN", "starting_structure": "a calculated one from the Materials Project"}, "values": {"energy_to_exchange_two_nearby_atoms_eV": null}, "ground_state": {"method": "r²SCAN", "program": "dft", "energy_above_hull_meV_per_atom": 8, "magnetic_order": "none"}, "notes_on_the_results": {"notes": ["Its energy isn't settled. Of the 14 atoms over 5.3 Å away, it moves 1 by more than the 0.5 Å that is allowed. The largest such move is Y's 0.55 Å, so the supercell may be too small for it, or the crystal unstable. It changes the moments of atoms over 5.3 Å away by up to 1.5 μB, so either its own holes or electrons have settled far from it, or the whole supercell has turned magnetic. In a supercell of 52 atoms that repeats every 10.7 Å, the calculation gave 1.30 eV for the exchange of Sn3–Y (3.04 Å). The cell's net moment changed by 5.36 μB. A lone swap's energy in this crystal may be very different, so nothing here counts as a value. A learned potential (PET-OMat) gave DFT its first guess."]}, "run_times": {"this_property": ["The learned potential PET-OMat, relaxations of a supercell with an antisite pair (52 atoms, 7 defect positions): 23 s on 16 vCPUs (Intel Xeon).", "r²SCAN relaxation in a fixed cell, 10 runs (52 atoms, 16 k-points): from 29 s (6 steps) to 6.6 min (spin-polarised, 8 steps) on 16 vCPUs (AMD EPYC), summing to 17 min.", "r²SCAN single point, 9 runs (52 atoms, spin-polarised): from 48 s (16 k-points) to 10 min (189 k-points) on 16 vCPUs (AMD EPYC), summing to 29 min.", "r²SCAN single point, 2 runs (13 atoms): 10 s (64 k-points) and 49 s (756 k-points) on 4 vCPUs (AMD EPYC).", "Together these used 13 vCPU-hours.", "Its runs, timed or not, include those on the perfect crystal."]}}